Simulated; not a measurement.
{"formula": "Cu9V4O18Cl2", "space_group": "P-1", "property": "magnetic ground state among collinear orders", "method": {"name": "r²SCAN+U (U = 3 eV on Cu and 1 eV on V)", "program": "dft", "known_error": "It can choose the wrong order, or give one to a crystal that really has none, and on three antiferromagnets of divalent Cu in our tests, r²SCAN with a U made the strongest coupling 1.3 to 1.9 times the measured one. Its competing phases and elements may have used any of our builds. Put on one zero, their energies agreed within 0.13 meV per atom in nine of ten, but about one magnetic run in fifty ended in another state."}, "notes": ["The moments are spins alone, and a site's is that within a sphere whose radius is about 0.4 of its atom's shortest bond.", "A label such as Cu1 counts that element's sites, in the structure's order.", "In our tests on ten oxides and oxychlorides of divalent Cu, the gap in r²SCAN with a U missed measured ones by 0.4 eV on average, and was from 1.0 too narrow to 0.4 too wide."], "caution": "Some of these results are doubtful; see the notes after them.", "values": {"magnetic_order": "ferrimagnetic", "kind_of_order_is_decided_in_this_method": true, "net_moment_μB_per_formula_unit": 3.0, "magnetisation_T": 0.079, "site_moments_μB": {"Cu1": 0.68, "Cu2": -0.71, "Cu3": 0.68, "Cu4": 0.69, "Cu5": -0.67, "Cu6": 0.72, "O1": -0.09, "O2": 0.04, "O3": 0.09, "O5": 0.16, "O6": -0.09, "O7": 0.09, "O8": 0.05, "O9": 0.09}, "list_of_orders": [{"order": "the ground state's order (spins opposed in none of the Cu1–Cu4 pairs at 2.80 Å, none of the Cu3–Cu4 pairs at 2.83 Å, none of the Cu6–Cu6 pairs at 2.93 Å, all of the Cu3–Cu5 pairs at 3.08 Å, all of the Cu5–Cu6 pairs at 3.18 Å and all of the Cu1–Cu5 pairs at 5.37 Å)", "energy_meV_per_magnetic_atom": -12.6}, {"order": "spins opposed in none of the Cu1–Cu4 pairs at 2.80 Å, none of the Cu3–Cu4 pairs at 2.83 Å, all of the Cu6–Cu6 pairs at 2.93 Å, all of the Cu3–Cu5 pairs at 3.08 Å, none of the Cu5–Cu6 pairs at 3.18 Å and all of the Cu1–Cu5 pairs at 5.37 Å", "energy_meV_per_magnetic_atom": -11.8}, {"order": "spins opposed in none of the Cu1–Cu4 pairs at 2.80 Å, none of the Cu3–Cu4 pairs at 2.83 Å, all of the Cu6–Cu6 pairs at 2.93 Å, all of the Cu3–Cu5 pairs at 3.08 Å, all of the Cu5–Cu6 pairs at 3.18 Å and all of the Cu1–Cu5 pairs at 5.37 Å", "energy_meV_per_magnetic_atom": -11.7}, {"order": "spins opposed in all of the Cu1–Cu4 pairs at 2.80 Å, none of the Cu3–Cu4 pairs at 2.83 Å, none of the Cu6–Cu6 pairs at 2.93 Å, all of the Cu3–Cu5 pairs at 3.08 Å, all of the Cu5–Cu6 pairs at 3.18 Å and none of the Cu1–Cu5 pairs at 5.37 Å", "energy_meV_per_magnetic_atom": -7.5}, {"order": "parallel spins", "energy_meV_per_magnetic_atom": 0}]}, "structure": {"cell": {"a": 6.442, "b": 8.29, "c": 9.195, "alpha": 105, "beta": 96.32, "gamma": 107.43}, "sites": [["Cu", "1a", 0, 0, 0], ["Cu", "1b", 0, 0, 0.5], ["Cu", "1d", 0.5, 0, 0], ["Cu", "2i", 0.1427, 0.7208, 0.0258], ["Cu", "2i", 0.1708, 0.8317, 0.687], ["Cu", "2i", 0.4143, 0.5423, 0.6405], ["V", "2i", 0.1113, 0.5852, 0.3502], ["V", "2i", 0.3239, 0.2531, 0.8505], ["O", "2i", 0.0891, 0.782, 0.4616], ["O", "2i", 0.1106, 0.5854, 0.1697], ["O", "2i", 0.1285, 0.2343, 0.9648], ["O", "2i", 0.1332, 0.586, 0.6567], ["O", "2i", 0.1916, 0.8866, 0.9039], ["O", "2i", 0.2118, 0.0716, 0.683], ["O", "2i", 0.3427, 0.5391, 0.4193], ["O", "2i", 0.3909, 0.4411, 0.8071], ["O", "2i", 0.4543, 0.7759, 0.0519], ["Cl", "2i", 0.352, 0.1304, 0.2752]], "relaxed_in": "r²SCAN+U (U = 3 eV on Cu and 1 eV on V)", "starting_structure": "a measured one from the Crystallography Open Database"}, "ground_state": {"method": "r²SCAN+U", "program": "dft", "energy_above_hull_meV_per_atom": 0}, "notes_on_the_results": {"notes": ["By their coarse meshes of k-points, the list's energies can be several meV off.", "Spins are parallel out to 2.92 Å, and opposed in all of the Cu3–Cu5 pairs at 3.09 Å and in all of the Cu5–Cu6 pairs at 3.20 Å.", "This is the lowest state found from 77 collinear starts. The list's distances and energies, per Cu, are from rougher runs with fewer k-points, on the structure relaxed from parallel spins. With the two compared states relaxed and with the full k-points, this state lies 13.5 meV per Cu below parallel spins. The list leaves out further states, from −11.6 up.", "The electrons with a U may settle in several states, and this is the lowest that a search found in this cell."]}}